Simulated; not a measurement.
{"material": "amorphous Sn₄₅Al₃₅Zn₂₀ oxide", "family": "amorphous oxide semiconductors", "design": {"base": "Sn", "second": "Al", "second_percent": 35, "third": "Zn", "third_percent": 20, "fourth": null, "fourth_percent": 0}, "nominal_atomic_percent": {"Al": 13.33, "O": 61.9, "Sn": 17.14, "Zn": 7.62}, "method": "One cell of this glass, which learned potentials quenched from the melt and DFT then relaxed. One cell's values scatter about the glass's. Springs kept the hot anions from pairing. So fast a quench leaves more disorder than a real glass has, and the composition may really crystallise or unmix. VASP then calculated the cells in r²SCAN+rVV10 at one k-point, without spin. A cell counts as relaxed if no force is over 0.15 eV/Å. A learned potential proposes how the ions follow a strain or a field, and directions in which it slides are pinned. That can leave one cell's modulus a fifth too high. The moduli are Voigt's averages, an upper bound. Neighbours are counted within 1.32 times the cation's usual distance to its three nearest anions, and their means are over the cations. The mean bond length averages each kind of bond's median. The formation energy is from the elements' crystals and molecules, whose runs had their own cutoff and k-meshes, with no correction. The electrons' responses are plain r²SCAN's. The spectrum is of independent electrons on a finer mesh, with the empty bands raised by HSE06's shift. Tauc's line is fitted where α is 30,000 to 200,000 per cm, and no gap is given where it ends well below the cells' lowest transitions. The index is at 633 nm, from ε∞ in a finite field, with that spectrum's dispersion.", "check_against_measurements": {"summary": "Against measurements on dense films and bulk glasses of oxides and oxynitrides, this method's mean error, and its root-mean-square error in a change, were: density 1% low and 5% (45 cases); Young's modulus 18% low and 21% (29 cases); index 1% high and 3% (34 cases); dielectric constant κ 3% low and 37% (76 cases); Tauc gap 13% low and 23% (31 cases, and 1 with no value). Over amorphous materials of all sorts, they were 1% high and 2% for 50 bond lengths, and 1% high and 13% for 53 coordination numbers. No formation energy or thermal conductivity was compared.", "properties": {"density": {"bar": "met", "least_change_taken_as_resolved": "12%"}, "Young's modulus": {"bar": "missed, with an error in a change of 21% (23% among films), against a bar of 11% and 64% for predicting no change", "least_change_taken_as_resolved": "26%"}, "refractive index": {"bar": "missed, with an error in a change of 4.1% among films, against a bar of 3.5% and 19% for predicting no change", "least_change_taken_as_resolved": "7%"}, "dielectric constant κ": {"bar": "missed, with an error in a change of 37% (45% among films), against a bar of 15% and 90% for predicting no change", "least_change_taken_as_resolved": "57%"}, "mean bond length": {"bar": "missed, with an error in a change of 2.7% among films, against a bar of 2% and 22% for predicting no change", "least_change_taken_as_resolved": "4%"}, "mean coordination number": {"bar": "missed, with an error in a change of 13% (15% among films), against a bar of 10% and 69% for predicting no change", "least_change_taken_as_resolved": "17%"}}}, "atoms_in_the_cell": {"Al": 12, "O": 60, "Sn": 17, "Zn": 8}, "density_g_per_cm3": 5.597, "youngs_modulus_gpa": 147.316, "mean_coordination": 5.216, "mean_bond_length_angstrom": 1.972, "formation_energy_ev_per_atom": -2.184, "bulk_modulus_gpa": 131.972, "shear_modulus_gpa": 56.058, "failures": [], "structure_from_the_learned_potential": {"cubic_cell_side_angstrom": 10.428, "positions_angstrom": {"Al": [[0.753, 7.708, 1.811], [8.481, 6.477, 8.592], [6.304, 6.677, 5.219], [5.863, 0.909, 6.954], [4.333, 0.904, 9.179], [9.355, 6.83, 4.496], [9.578, 5.258, 0.686], [4.613, 6.568, 0.418], [6.843, 4.365, 10.284], [7.569, 2.139, 2.22], [5.209, 5.631, 8.04], [2.298, 2.508, 4.0]], "O": [[6.726, 3.23, 3.452], [3.453, 6.312, 1.736], [8.619, 8.235, 8.334], [1.75, 3.124, 2.401], [2.334, 9.9, 5.75], [9.705, 7.803, 3.106], [7.171, 8.178, 5.611], [1.146, 2.142, 5.282], [0.562, 6.009, 1.459], [7.781, 6.094, 4.376], [5.254, 6.014, 3.846], [1.203, 4.77, 7.449], [8.75, 5.166, 7.41], [9.203, 2.575, 3.056], [1.943, 8.198, 3.064], [7.311, 8.653, 2.4], [7.001, 10.01, 10.3], [6.174, 4.26, 8.665], [7.241, 10.211, 7.388], [3.82, 4.697, 7.39], [3.485, 1.573, 7.579], [4.494, 2.862, 2.293], [1.733, 8.066, 0.059], [10.367, 5.406, 4.574], [1.387, 0.93, 0.773], [3.652, 2.4, 9.972], [10.277, 6.064, 9.281], [2.04, 7.318, 7.375], [8.456, 5.123, 2.06], [7.212, 2.774, 0.551], [6.311, 0.792, 2.673], [8.105, 5.592, 10.081], [2.216, 4.666, 9.97], [5.998, 5.326, 6.321], [1.956, 9.934, 8.398], [8.449, 2.732, 8.364], [10.028, 7.667, 5.904], [8.779, 3.154, 5.628], [5.678, 5.237, 0.801], [6.528, 6.867, 8.298], [3.998, 6.53, 9.18], [9.648, 0.408, 9.185], [6.125, 2.446, 6.114], [3.067, 0.995, 3.333], [10.12, 8.959, 1.046], [8.657, 0.896, 1.371], [3.716, 3.087, 4.835], [4.237, 0.185, 0.465], [0.186, 0.301, 3.433], [4.74, 9.651, 8.162], [10.061, 0.325, 6.44], [5.201, 0.307, 5.379], [2.669, 5.891, 4.751], [10.035, 3.623, 0.117], [1.056, 2.404, 8.295], [5.96, 1.442, 8.695], [5.555, 8.029, 0.256], [8.282, 10.324, 4.542], [4.5, 7.693, 5.667], [4.765, 8.879, 3.114]], "Sn": [[6.558, 8.762, 8.819], [1.117, 6.101, 5.981], [0.724, 9.878, 10.013], [1.858, 6.494, 9.244], [3.654, 7.253, 3.569], [2.832, 3.41, 8.459], [1.536, 0.915, 6.969], [3.15, 1.713, 1.381], [5.709, 9.62, 1.476], [9.054, 9.715, 2.603], [7.918, 1.272, 9.692], [7.323, 3.765, 6.947], [10.098, 3.921, 8.526], [8.744, 9.195, 6.481], [3.393, 8.766, 6.952], [9.62, 1.529, 4.801], [5.218, 1.935, 4.106]], "Zn": [[8.616, 4.286, 3.912], [5.499, 4.515, 2.564], [0.005, 2.188, 1.491], [1.913, 9.946, 3.825], [2.109, 4.841, 1.566], [7.692, 6.792, 2.344], [4.176, 4.797, 5.475], [6.267, 9.438, 4.42]]}}, "structure_relaxed_by_dft": {"cubic_cell_side_angstrom": 10.43, "positions_angstrom": {"Al": [[0.749, 7.718, 1.814], [8.497, 6.478, 8.586], [6.307, 6.68, 5.224], [5.866, 0.9, 6.958], [4.337, 0.911, 9.181], [9.37, 6.832, 4.489], [9.582, 5.258, 0.683], [4.62, 6.571, 0.421], [6.848, 4.372, 10.291], [7.566, 2.142, 2.221], [5.211, 5.632, 8.043], [2.297, 2.512, 4.003]], "O": [[6.724, 3.229, 3.459], [3.454, 6.311, 1.732], [8.625, 8.234, 8.337], [1.745, 3.128, 2.405], [2.338, 9.894, 5.755], [9.721, 7.813, 3.105], [7.163, 8.183, 5.631], [1.148, 2.137, 5.285], [0.565, 6.024, 1.433], [7.789, 6.111, 4.374], [5.269, 6.04, 3.835], [1.192, 4.709, 7.401], [8.751, 5.162, 7.408], [9.196, 2.572, 3.062], [1.953, 8.204, 3.055], [7.312, 8.653, 2.394], [7.006, 10.008, 10.3], [6.175, 4.263, 8.673], [7.245, 10.213, 7.39], [3.817, 4.703, 7.397], [3.482, 1.568, 7.58], [4.496, 2.866, 2.291], [1.734, 8.086, 0.073], [10.372, 5.4, 4.571], [1.387, 0.938, 0.773], [3.64, 2.402, 9.971], [10.292, 6.066, 9.258], [2.035, 7.302, 7.387], [8.464, 5.126, 2.058], [7.215, 2.783, 0.552], [6.308, 0.795, 2.673], [8.118, 5.588, 10.072], [2.212, 4.668, 9.963], [5.998, 5.325, 6.323], [1.941, 9.922, 8.397], [8.449, 2.724, 8.361], [10.033, 7.665, 5.906], [8.783, 3.149, 5.636], [5.699, 5.258, 0.813], [6.531, 6.867, 8.3], [4.004, 6.535, 9.184], [9.638, 0.394, 9.175], [6.131, 2.438, 6.118], [3.069, 1.002, 3.335], [10.124, 8.975, 1.049], [8.647, 0.896, 1.369], [3.716, 3.097, 4.832], [4.248, 0.194, 0.466], [0.185, 0.302, 3.438], [4.74, 9.661, 8.159], [10.067, 0.317, 6.439], [5.201, 0.309, 5.381], [2.67, 5.901, 4.751], [10.042, 3.624, 0.113], [1.052, 2.381, 8.31], [5.963, 1.438, 8.699], [5.546, 8.039, 0.252], [8.279, 10.324, 4.544], [4.503, 7.693, 5.672], [4.768, 8.882, 3.113]], "Sn": [[6.558, 8.764, 8.82], [1.118, 6.086, 5.986], [0.717, 9.892, 10.015], [1.864, 6.512, 9.274], [3.657, 7.259, 3.567], [2.822, 3.409, 8.455], [1.535, 0.909, 6.971], [3.153, 1.716, 1.381], [5.713, 9.622, 1.477], [9.052, 9.72, 2.605], [7.919, 1.271, 9.696], [7.321, 3.762, 6.95], [10.1, 3.91, 8.52], [8.75, 9.195, 6.484], [3.389, 8.754, 6.963], [9.62, 1.527, 4.802], [5.219, 1.934, 4.114]], "Zn": [[8.609, 4.286, 3.916], [5.488, 4.521, 2.573], [0.002, 2.202, 1.498], [1.915, 9.948, 3.829], [2.104, 4.84, 1.571], [7.666, 6.784, 2.348], [4.174, 4.802, 5.481], [6.269, 9.437, 4.423]]}}, "run_times": ["melt and quench on the learned potential PET-MAD-S 1.6 (with VASP's single points, to correct its pressure), 6 runs (95 to 102 atoms): 2,345 to 5,993 s each on 16 vCPUs (AMD EPYC, Intel Xeon).", "r²SCAN+rVV10 relaxation in VASP, 6 runs (95 to 102 atoms): 569 to 2,147 s each on 16 vCPUs (AMD EPYC).", "r²SCAN response to a field in VASP, 4 runs (95 to 102 atoms): 1,137 to 2,718 s each on 16 vCPUs (AMD EPYC, Intel Xeon).", "r²SCAN+rVV10 force constants in VASP, 4 runs (95 to 102 atoms): 1,205 to 1,869 s each on 16 vCPUs (AMD EPYC).", "r²SCAN+rVV10 elastic constants in VASP, 6 runs (95 to 102 atoms): 1,687 to 3,046 s each on 16 vCPUs (AMD EPYC).", "HSE06 levels in VASP, 4 runs (95 to 102 atoms): 169 to 297 s each on 16 vCPUs (AMD EPYC, Intel Xeon).", "r²SCAN optical spectrum in VASP, 4 runs (95 to 102 atoms): 1,223 to 1,544 s each on 16 vCPUs (AMD EPYC, Intel Xeon)."]}